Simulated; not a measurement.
{"formula": "MnAu6Sn", "space_group": "C2/m", "property": "orbital make-up of the electronic states", "method": {"name": "r²SCAN, with Löwdin's projections of the states", "program": "our DFT code", "known_error": "In our tests on 61 crystals, our DFT code and VASP agreed within 0.05 eV on a centre and 1 point on a share nine times in ten, but another choice of orbitals often changes a share by 10 to 60% of itself, and typically moves a centre by 0.1 eV, or by 0.3 for an early metal's d and 0.7 for a metal's p."}, "notes": ["Our DFT code projects the states on free atoms' orbitals, made orthogonal by Löwdin's method, and our own script averages over energy, so counts and shares are approximate.", "A shell's centre is the mean energy of the middle 80% of its filled states, over all its element's atoms, and its marks are the means around their 10% and 90% points. Its count includes its share of the bonds, so a formally empty shell has one too.", "Energies are from the Fermi level, and states are counted down to −12 eV, or −17 for Sn 5s and Sn 5p. A shell may have gaps between its marks, so its centre is a mean and needn't be a level. Weight in a distant band can pull a mark far out, and the centre too.", "Densities of states are of both spins, and are converged to about 5%, except beside narrow peaks and in dips. Those at the Fermi level are averaged over about 0.1 eV, so beside a steep edge they take in its tail.", "These states are calculated without spin–orbit coupling, which would split Au 5d and Sn 5p.", "The remaining notes are on the crystal's structure and ground state.", "A non-collinear magnetic order, of which none was calculated, may be lower.", "r²SCAN can give a metal moments that are too large, or that the real one lacks, and can choose the wrong order."], "caution": "Some of these results are doubtful; see the notes after them.", "values": {"filled_shells": {"Mn 3d": {"electrons_per_atom": 5.4, "centre_eV": -3.59, "lower_mark_eV": -5.6, "upper_mark_eV": -2.1}, "Au 5d": {"electrons_per_atom": 9.7, "centre_eV": -4.69, "lower_mark_eV": -6.5, "upper_mark_eV": -2.8}, "Sn 5s": {"electrons_per_atom": 1.7, "centre_eV": -7.3, "lower_mark_eV": -10.3, "upper_mark_eV": -1.2}, "Sn 5p": {"electrons_per_atom": 2.9, "centre_eV": -4.25, "lower_mark_eV": -7.5, "upper_mark_eV": -0.6}}, "states_at_the_fermi_level_per_eV_per_atom": 0.3, "mean_states_per_eV_per_atom_in_ranges_from_the_fermi_level": {"−1.5 to 0 eV": 0.33, "−0.3 to 0 eV": 0.3, "0 to 0.3 eV": 0.28, "0 to 1.5 eV": 0.35}, "shares_at_the_fermi_level_percent": {"Sn 5p": 21, "Au 5d": 19, "Mn 3d": 11, "Sn 5s": 3, "the rest": 45}, "states_at_the_fermi_level_per_eV_per_atom_of_its_element": {"Mn 3d": 0.27, "Au 5d": 0.076, "Sn 5s": 0.083, "Sn 5p": 0.52}}, "structure": {"cell": {"a": 9.391, "b": 4.113, "c": 8.25, "beta": 115.58}, "sites": [["Mn", "2a", 0, 0, 0], ["Au", "4i", 0.2408, 0, 0.363], ["Au", "4i", 0.2588, 0, 0.8842], ["Au", "4i", 0.5018, 0, 0.7572], ["Sn", "2c", 0, 0, 0.5]], "relaxed_in": "r²SCAN", "starting_structure": "a calculated one from the Alexandria database"}, "ground_state": {"method": "r²SCAN", "program": "our DFT code", "energy_above_hull_meV_per_atom": 47, "magnetic_order": "ferromagnetic"}, "notes_on_the_results": {"notes": ["Within 1.5 eV of the Fermi level the density of states, per eV and atom and averaged over about 0.1 eV, is highest (0.57) at the upper end of that range. Within 1.5 eV of the Fermi level it is lowest (0.21) at +0.40 eV.", "The rest of the states lies in shells that aren't named, such as most elements' outer s, or in no orbital, as between the atoms. At the Fermi level it is so large that the named shells are a poor description. Most metals' empty p shells aren't projected on, so their neighbours' counts and shares take in part of that weight."]}, "run_times": {"this_property": ["Our DFT code, r²SCAN single point with density of states (8 atoms, 10×10×10 k-mesh, 18×18×18 k-mesh for the density of states, spin-polarised): 2.5 min on 16 vCPUs (AMD EPYC)."]}}